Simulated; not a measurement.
{"material": "amorphous SiO₂/largely crystalline HfO₂ with an oxide layer of 75% Y and 25% Ga", "family": "dipole layers between amorphous silica and largely crystalline hafnia", "design": {"dopant": "Ga", "codopant": "Y", "share": 75}, "added_cations_1e14_per_cm2": {"Ga": 1.81, "Y": 5.44}, "method": "Learned potentials made this structure. NEP89 quenched the two films, and PET-MAD relaxed them, and then, with every mass set to 25 u, melted the middle of the stack at 5000 K, held it at 3200 K for 4.5 ps, cooled it to 1400 K in 9 ps and then to 100 K, and relaxed it. r²SCAN at 500 eV (PAW, Γ point, dipole correction) then relaxed it for up to 12 steps, towards 0.12 eV/Å. Atoms tagged 0 stayed where the potentials put them, and those tagged 2 moved as one body. The undoped stacks' and crystalline oxides' values were calculated beforehand in the DFT code, with the same PAW files. A threshold shift is the vacuum step of a blank, which is the same stack with a layer of HfO₂, less this stack's.", "check_against_measurements": "This method missed its check: for six elements, differences between mean shifts were 0.32 V off, where 0.25 was allowed and predicting no change gives 0.44. That supports a large change's direction, and not its size. The other quantities are unchecked. No measured shift was compared for Ga. Measured with Y alone, in other stacks: −0.14 V for 0.1 nm of its oxide, and −0.22 V for 0.7 nm (Zheng et al., IEEE Transactions on Electron Devices, 2022).", "limits": "There is no silicon channel, gate metal or fixed charge, and the layer was put at the interface by hand. The potentials have no explicit long-range electrostatics. PET-MAD's energies favour large dipoles more than r²SCAN's do, so it probably exaggerates differences between layers. The slab's free faces can set its gap. The melt's height is fixed by an assumed volume for each oxide, which the added thickness mostly repeats.", "note": "This is one small glass. Its step scatters from glass to glass by 0.6 to 1.2 V, depending on the layer, so only the mean of many is a prediction. A state's shares are as the DFT code divides it among the atoms, and another division would give other shares.", "zero_of_the_shifts": "The blank only adds HfO₂ to HfO₂, which should shift nothing, yet its vacuum step lies 0.26 ± 0.05 V from that of the stack with no layer, for an unknown cause. So the zero of these shifts is unsure by about that much, and those from the blank were mostly more negative than the measured ones. This layer's mean shift is negative from the blank and positive from the stack with no layer, so the calculation doesn't show which way it moves a threshold.", "threshold_shift_of_all_cells_V": {"mean": -0.229, "standard_error": 0.067, "cells": 128, "mean_from_the_stack_with_no_layer": 0.036}, "r2SCAN": {"vacuum_step_hafnia_less_silica_eV": -0.534, "slab_gap_eV": 4.181, "highest_filled_state_shares": {"Si": 0.0, "O": 0.95, "Hf": 0.04, "Y": 0.0, "Ga": 0.0}, "lowest_empty_state_shares": {"Si": 0.08, "O": 0.65, "Hf": 0.04, "Y": 0.16, "Ga": 0.07}, "threshold_shift_V": -1.067, "largest_force_left_eV_per_angstrom": 0.107, "dopants": {"Ga": {"effective_coordination_number": 3.93, "oxygen_bond_angstrom": 1.843, "share_of_its_oxygens_on_Si": 0.29, "share_of_its_oxygens_on_Hf": 0.71}, "Y": {"effective_coordination_number": 5.04, "oxygen_bond_angstrom": 2.245, "share_of_its_oxygens_on_Si": 0.24, "share_of_its_oxygens_on_Hf": 0.72}}, "Si_O_Si_bridges": 44, "oxygens_on_one_Si": 8, "O_O_bonds": 0}, "structure_from_the_learned_potentials": {"cell_angstrom": [10.5, 10.5, 29.0], "elements": "Si Si Si Si O Si O O O O O O O O Si O Si O O O O Si Si O Si O Si Si O Si O Si O O Si O O Si Si O Si O O O Si O Si O O O O O O O O Si O O O Si O O O O O O Si O O O Si O O O O Hf Hf Hf O O Hf O Hf O Hf O O Hf O O Hf Hf O O Hf Hf O O Hf Hf O O O O Hf O O Hf O Hf O O Hf O O O O O O O Hf O O O O Hf Hf O O O O O Hf Hf O O O O O O O O Hf Hf Y O O O Y O O Y O O Y O Y O Y O Ga O O Ga", "tags": "10110101010010101001100110010000001010010001110011011111001011010101111012222222211112211112212111111122111221212121221211121121221112221212222211111111111111111111", "positions_angstrom": [[7.991, 8.89, 13.093], [0.029, 0.477, 6.212], [3.178, 2.607, 11.759], [1.174, 1.15, 9.855], [0.359, 4.674, 5.573], [8.736, 2.265, 10.943], [9.82, 3.483, 7.595], [7.463, 1.3, 10.682], [0.684, 6.24, 7.783], [6.969, 9.512, 11.916], [0.181, 1.954, 5.561], [3.672, 9.9, 7.865], [10.284, 7.357, 10.204], [10.15, 7.222, 5.584], [4.352, 4.042, 9.444], [7.643, 7.976, 5.662], [10.319, 6.09, 9.161], [6.54, 6.491, 7.46], [8.519, 3.264, 5.292], [5.591, 10.268, 9.798], [9.048, 9.882, 13.82], [5.299, 6.483, 8.472], [2.772, 0.63, 7.263], [2.325, 4.031, 11.942], [7.086, 10.277, 10.462], [7.267, 3.893, 7.515], [9.726, 9.904, 8.733], [2.04, 5.158, 10.801], [4.418, 3.445, 7.964], [9.18, 8.419, 6.089], [9.658, 9.838, 5.413], [4.358, 3.107, 6.393], [4.987, 6.878, 5.381], [2.139, 1.494, 8.491], [7.408, 2.331, 13.767], [1.559, 10.446, 6.421], [6.859, 8.256, 14.083], [0.732, 6.16, 6.153], [6.57, 6.749, 5.872], [5.164, 7.925, 9.148], [3.713, 6.039, 6.044], [9.44, 8.628, 7.708], [3.912, 6.239, 7.648], [4.383, 2.957, 10.662], [4.374, 9.327, 9.228], [2.573, 6.664, 11.226], [8.556, 4.02, 8.47], [9.779, 0.637, 7.657], [3.703, 2.223, 13.214], [0.292, 6.09, 12.712], [2.232, 6.563, 5.651], [10.244, 1.821, 10.417], [5.446, 5.263, 9.548], [8.898, 7.796, 12.344], [8.363, 3.465, 9.948], [10.362, 7.382, 11.844], [7.074, 5.351, 5.222], [8.817, 5.601, 8.792], [8.544, 2.539, 12.534], [9.993, 3.36, 5.984], [0.55, 5.032, 10.172], [2.198, 1.442, 11.093], [3.708, 4.437, 5.696], [0.603, 10.114, 9.58], [3.584, 1.677, 6.304], [6.446, 3.578, 13.952], [7.146, 3.866, 5.89], [2.907, 4.728, 9.529], [3.113, 9.087, 10.227], [8.387, 9.741, 9.653], [2.622, 8.265, 11.528], [5.812, 2.971, 5.66], [0.923, 2.794, 19.223], [0.769, 6.712, 23.726], [7.772, 6.711, 23.718], [4.272, 0.092, 22.248], [6.021, 2.757, 23.348], [7.771, 0.094, 22.25], [6.021, 4.228, 21.956], [9.524, 6.756, 21.763], [9.52, 2.756, 23.355], [7.695, 8.158, 19.917], [4.308, 9.624, 18.495], [4.083, 2.864, 19.537], [8.998, 0.256, 15.666], [6.022, 6.755, 21.763], [9.522, 4.228, 21.964], [4.474, 4.346, 18.207], [2.703, 0.39, 18.13], [5.959, 0.38, 18.189], [7.703, 9.588, 18.425], [7.772, 5.342, 22.245], [7.767, 3.904, 23.776], [0.907, 5.606, 20.039], [0.772, 5.344, 22.251], [7.78, 4.483, 18.451], [4.258, 8.193, 19.932], [7.916, 2.917, 19.863], [3.178, 7.054, 16.071], [2.488, 1.606, 19.69], [3.846, 3.532, 16.573], [6.174, 3.206, 18.143], [2.518, 1.508, 21.766], [2.52, 9.48, 21.964], [9.544, 1.782, 19.478], [0.677, 0.402, 20.043], [7.721, 9.442, 16.326], [0.769, 0.094, 22.251], [6.023, 1.505, 21.765], [5.991, 7.026, 19.709], [2.518, 6.759, 21.767], [9.334, 3.246, 17.693], [4.271, 5.343, 22.247], [7.761, 5.061, 16.298], [4.273, 6.709, 23.721], [2.791, 8.251, 17.827], [9.52, 9.479, 21.959], [4.272, 3.902, 23.774], [4.3, 0.368, 20.155], [6.022, 9.477, 21.959], [6.075, 1.79, 19.621], [7.799, 0.408, 20.06], [7.692, 5.629, 20.147], [0.771, 1.462, 23.726], [4.268, 5.608, 20.058], [9.58, 7.137, 19.675], [2.521, 2.756, 23.351], [9.41, 8.473, 18.135], [7.77, 9.153, 23.776], [0.768, 9.154, 23.777], [9.451, 5.787, 18.244], [5.966, 8.326, 17.968], [2.553, 6.94, 19.611], [2.52, 8.007, 23.352], [4.272, 9.151, 23.775], [0.771, 3.905, 23.778], [9.241, 0.572, 17.857], [7.771, 1.462, 23.725], [1.055, 8.551, 12.12], [4.27, 1.46, 23.72], [2.521, 4.229, 21.962], [9.521, 1.508, 21.769], [6.022, 8.005, 23.348], [9.52, 8.006, 23.349], [0.716, 4.578, 17.985], [2.725, 5.726, 17.826], [0.43, 10.324, 15.85], [1.256, 7.504, 15.234], [4.373, 3.992, 14.603], [6.07, 5.757, 18.12], [6.647, 0.902, 13.952], [1.663, 9.352, 14.34], [0.902, 8.116, 19.726], [4.952, 6.328, 15.638], [6.846, 7.062, 16.175], [8.541, 2.249, 15.069], [0.792, 9.621, 18.094], [3.667, 9.006, 15.354], [5.217, 9.745, 13.87], [0.172, 4.624, 15.596], [9.037, 3.854, 15.88], [3.465, 8.883, 12.752], [2.732, 5.524, 14.661], [0.949, 5.79, 14.399]]}, "structure_after_r2SCAN": {"cell_angstrom": [10.5, 10.5, 29.0], "elements": "Si Si Si Si O Si O O O O O O O O Si O Si O O O O Si Si O Si O Si Si O Si O Si O O Si O O Si Si O Si O O O Si O Si O O O O O O O O Si O O O Si O O O O O O Si O O O Si O O O O Hf Hf Hf O O Hf O Hf O Hf O O Hf O O Hf Hf O O Hf Hf O O Hf Hf O O O O Hf O O Hf O Hf O O Hf O O O O O O O Hf O O O O Hf Hf O O O O O Hf Hf O O O O O O O O Hf Hf Y O O O Y O O Y O O Y O Y O Y O Ga O O Ga", "tags": "10110101010010101001100110010000001010010001110011011111001011010101111012222222211112211112212111111122111221212121221211121121221112221212222211111111111111111111", "positions_angstrom": [[8.1, 9.024, 12.967], [0.029, 0.477, 6.212], [3.191, 2.584, 11.732], [1.184, 1.148, 9.843], [0.359, 4.674, 5.573], [8.779, 2.298, 10.902], [9.82, 3.483, 7.595], [7.504, 1.339, 10.64], [0.684, 6.24, 7.783], [6.994, 9.567, 11.827], [0.181, 1.954, 5.561], [3.672, 9.9, 7.865], [10.345, 7.402, 10.12], [10.15, 7.222, 5.584], [4.335, 4.042, 9.438], [7.643, 7.976, 5.662], [10.32, 6.088, 9.15], [6.54, 6.491, 7.46], [8.519, 3.264, 5.292], [5.593, 10.317, 9.742], [9.163, 10.082, 13.565], [5.299, 6.483, 8.472], [2.772, 0.63, 7.263], [2.329, 4.003, 11.928], [7.089, 10.333, 10.394], [7.267, 3.893, 7.515], [9.726, 9.904, 8.733], [2.024, 5.139, 10.791], [4.418, 3.445, 7.964], [9.18, 8.419, 6.089], [9.658, 9.838, 5.413], [4.358, 3.107, 6.393], [4.987, 6.878, 5.381], [2.139, 1.494, 8.491], [7.482, 2.488, 13.668], [1.559, 10.446, 6.421], [6.987, 8.404, 13.97], [0.732, 6.16, 6.153], [6.57, 6.749, 5.872], [5.207, 7.942, 9.122], [3.713, 6.039, 6.044], [9.44, 8.628, 7.708], [3.912, 6.239, 7.648], [4.394, 2.95, 10.646], [4.4, 9.333, 9.201], [2.644, 6.627, 11.168], [8.556, 4.02, 8.47], [9.779, 0.637, 7.657], [3.749, 2.179, 13.166], [0.373, 6.15, 12.58], [2.232, 6.563, 5.651], [10.277, 1.863, 10.36], [5.413, 5.274, 9.559], [8.987, 7.895, 12.248], [8.357, 3.492, 9.937], [10.44, 7.46, 11.754], [7.074, 5.351, 5.222], [8.817, 5.601, 8.792], [8.636, 2.642, 12.461], [9.993, 3.36, 5.984], [0.532, 5.023, 10.16], [2.211, 1.414, 11.083], [3.708, 4.437, 5.696], [0.595, 10.119, 9.586], [3.584, 1.677, 6.304], [6.507, 3.73, 13.777], [7.146, 3.866, 5.89], [2.866, 4.669, 9.51], [3.126, 9.066, 10.155], [8.373, 9.757, 9.604], [2.717, 8.225, 11.468], [5.812, 2.971, 5.66], [1.175, 3.082, 18.956], [1.028, 7.022, 23.417], [8.031, 7.021, 23.41], [4.531, 0.403, 21.939], [6.28, 3.067, 23.04], [8.03, 0.405, 21.941], [6.28, 4.538, 21.647], [9.783, 7.066, 21.454], [9.78, 3.067, 23.046], [7.937, 8.445, 19.63], [4.543, 9.905, 18.19], [4.335, 3.158, 19.253], [9.203, 0.465, 15.431], [6.282, 7.065, 21.454], [9.781, 4.538, 21.656], [4.727, 4.632, 17.935], [2.951, 0.679, 17.815], [6.206, 0.656, 17.888], [7.947, 9.854, 18.152], [8.031, 5.652, 21.936], [8.026, 4.215, 23.467], [1.152, 5.898, 19.737], [1.031, 5.654, 21.942], [8.04, 4.75, 18.187], [4.501, 8.491, 19.645], [8.156, 3.201, 19.583], [3.379, 7.273, 15.845], [2.742, 1.892, 19.382], [3.953, 3.74, 16.389], [6.416, 3.488, 17.845], [2.777, 1.818, 21.457], [2.779, 9.791, 21.656], [9.791, 2.063, 19.189], [0.937, 0.694, 19.736], [7.954, 9.655, 16.07], [1.028, 0.405, 21.942], [6.282, 1.815, 21.456], [6.231, 7.32, 19.418], [2.777, 7.069, 21.458], [9.592, 3.487, 17.451], [4.53, 5.653, 21.938], [8.02, 5.278, 16.016], [4.532, 7.02, 23.412], [3.005, 8.522, 17.569], [9.779, 9.789, 21.65], [4.531, 4.212, 23.465], [4.553, 0.66, 19.84], [6.281, 9.787, 21.65], [6.317, 2.068, 19.315], [8.051, 0.7, 19.759], [7.966, 5.929, 19.849], [1.03, 1.772, 23.417], [4.523, 5.899, 19.749], [9.828, 7.405, 19.37], [2.78, 3.067, 23.042], [9.664, 8.747, 17.856], [8.029, 9.463, 23.467], [1.027, 9.465, 23.468], [9.706, 6.052, 17.936], [6.195, 8.597, 17.689], [2.787, 7.242, 19.328], [2.779, 8.317, 23.044], [4.531, 9.462, 23.466], [1.03, 4.215, 23.47], [9.475, 0.837, 17.562], [8.03, 1.772, 23.416], [1.161, 8.591, 12.02], [4.53, 1.77, 23.411], [2.78, 4.539, 21.653], [9.78, 1.818, 21.46], [6.281, 8.315, 23.04], [9.779, 8.316, 23.04], [0.983, 4.831, 17.711], [2.963, 6.004, 17.55], [0.628, 10.526, 15.577], [1.443, 7.688, 15.015], [4.443, 4.104, 14.411], [6.351, 6.024, 17.853], [6.747, 1.059, 13.812], [1.854, 9.56, 14.134], [1.141, 8.408, 19.458], [5.14, 6.513, 15.498], [7.064, 7.258, 15.954], [8.63, 2.442, 14.941], [1.044, 9.897, 17.824], [3.834, 9.26, 15.182], [5.338, 9.902, 13.711], [0.434, 4.743, 15.367], [9.272, 4.044, 15.649], [3.618, 8.839, 12.637], [2.962, 5.752, 14.385], [1.166, 5.961, 14.221]]}, "run_times": ["melt and quench of 2 cells with the learned potential PET-MAD, 64 runs (164 atoms): 2,831 to 5,038 s each on 4 vCPUs (AMD EPYC, Intel Xeon).", "r²SCAN relaxation, 128 runs (164 atoms): 103 to 878 s each on 16 vCPUs (AMD EPYC, Intel Xeon).", "HSE06 single point, 4 runs (164 atoms): 434 to 702 s each on 16 vCPUs (AMD EPYC, Intel Xeon)."]}